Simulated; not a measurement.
{"formula": "Sc4O4S3", "space_group": "Amm2", "property": "band gap under pressure", "method": {"name": "r²SCAN, from cells of slightly less and more volume with the shape and atoms relaxed, at 0 K", "program": "dft", "known_error": "In our tests of r²SCAN on nine mostly stiff crystals without moments, the gap's dE/d ln V was on average 1.0 eV from the measured one and its dE/dP 7 meV per GPa, though a soft crystal's error per GPa can be many times that."}, "notes": ["The remaining notes are on the crystal's structure and ground state.", "The gap in r²SCAN is typically 20 to 30% too narrow, by our tests."], "caution": "Some of these results are doubtful; see the notes after them.", "values": {"gap_slope_with_pressure_meV_per_GPa": 9.6, "gap_slope_with_log_volume_eV": -1.12, "least_direct_gap_slope_with_log_volume_eV": -0.94, "hydrostatic_bulk_modulus_GPa": 117}, "structure": {"cell": {"a": 7.825, "b": 3.513, "c": 11.323}, "sites": [["Sc", "2a", 0, 0, 0], ["Sc", "2b", 0.5, 0, 0.0134], ["Sc", "4c", 0.2381, 0, 0.677], ["O", "2a", 0, 0, 0.5928], ["O", "2b", 0.5, 0, 0.6139], ["O", "4c", 0.2459, 0, 0.0767], ["S", "2a", 0, 0, 0.3191], ["S", "4c", 0.3642, 0, 0.3436]], "relaxed_in": "r²SCAN", "starting_structure": "a calculated one from the Alexandria database"}, "ground_state": {"method": "r²SCAN", "program": "dft", "energy_above_hull_meV_per_atom": 52, "band_gap_eV": 1.93, "magnetic_order": "none"}, "notes_on_the_results": {"notes": ["With 2% less and more volume (steps of 0.02 in ln V), and the shape and atoms relaxed, the pressure changes by +2.43 and −2.23 GPa, which is a bulk modulus of 117 GPa. Each 1% of volume changes a by 0.31%, b by 0.27% and c by 0.42%.", "The r²SCAN gap changes by +22 meV when squeezed and by −23 meV when stretched, so dE/d ln V is −1.12 eV and dE/dP is 9.6 meV per GPa.", "The least direct gap changes by +19 meV when squeezed and by −19 meV when stretched, so its dE/d ln V is −0.94 eV and its dE/dP is 8.1 meV per GPa.", "A slope of under 1 eV in the volume is within the method's error, so even its sign is unsure."]}, "run_times": {"this_property": ["r²SCAN relaxation in a fixed cell, 6 runs (11 atoms, 288 k-points): from 11 s (2 steps) to 17 s (5 steps) on 16 vCPUs (AMD EPYC), summing to 87 s.", "r²SCAN single point with band energies, 3 runs (11 atoms, 81 k-points): from 16 s (bands at 50 k-points) to 16 s (bands at 51 k-points) on 4 vCPUs (AMD EPYC), summing to 48 s.", "Together these used 26 vCPU-minutes."]}}